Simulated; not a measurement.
{"formula": "La4FeSi", "space_group": "P-1", "property": "Bader charges", "method": {"name": "r²SCAN, with Bader's analysis of the density", "program": "our DFT code", "known_error": "In our tests on over 100 crystals, our DFT code's and VASP's mean charges of an element differed by 0.01 e in the median, and by about 0.3 e at most, in perchlorates, where our DFT code's match a calculation with all the electrons."}, "notes": ["Sites are numbered by element in the order of the structure's list, and are given only where an element's atoms differ by 0.05 e or more.", "A Bader charge is not an oxidation state: in a salt it's usually smaller, and in an alloy it also counts how the atoms share the space.", "Our own script averages the atoms' charges, and gives any maximum of the density on a bond between two like atoms of a non-metal or metalloid to those atoms.", "Electrons between the atoms, as in an electride, count as an atom's unless the density has a maximum there.", "The remaining notes are on the crystal's structure and ground state.", "r²SCAN puts the magnetic metals Cr, Fe and Co too low in energy beside many of their compounds, so one that has been made can seem unstable, most of all where that element is among its competing phases.", "r²SCAN can give a metal moments that are too large, or that the real one lacks, and can choose the wrong order."], "structure": {"cell": {"a": 6.405, "b": 7.912, "c": 8.268, "alpha": 113.23, "beta": 104.47, "gamma": 100.35}, "sites": [["La", "2i", 0.0509, 0.2602, 0.3529], ["La", "2i", 0.2144, 0.3217, 0.8718], ["La", "2i", 0.3492, 0.9299, 0.1057], ["La", "2i", 0.3762, 0.7069, 0.3995], ["Fe", "2i", 0.1774, 0.9942, 0.4989], ["Si", "2i", 0.4179, 0.6292, 0.7485]], "relaxed_in": "r²SCAN", "starting_structure": "a guess, made by putting other elements into a known structure and scaling its cell"}, "values": {"mean_charges_e": {"La": 0.79, "Fe": -1.26, "Si": -1.9}, "charges_of_unlike_sites_e": {"La1": 0.92, "La2": 0.92, "La3": 0.61, "La4": 0.71}, "mean_basin_volumes_Å3": {"La": 29.8, "Fe": 24.1, "Si": 33.7}}, "ground_state": {"method": "r²SCAN", "program": "our DFT code", "energy_above_hull_meV_per_atom": 104, "magnetic_order": "ferromagnetic", "kind_of_order_is_decided_in_this_method": false}, "notes_on_the_results": {"notes": ["The remaining notes are on the crystal's structure and ground state.", "The crystal's relaxation began in space group C2/c with 12 atoms in the primitive cell, and didn't keep that symmetry."]}, "run_times": {"this_property": ["Our DFT code, r²SCAN single point with Bader charges (48 atoms, 96 k-points, spin-polarised): 13 min on 32 vCPUs (AMD EPYC)."]}}